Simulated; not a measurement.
{"formula": "SrAl2O4", "space_group": "P2_1", "property": "surface energy and band edges", "of": {"face": "(1 0 0)", "termination": "O, with 2 O at 0.19 Å beneath it as cut"}, "method": {"name": "r²SCAN on a slab, with HSE06 for the band edges that are marked so", "program": "dft", "known_error": "In our tests on ten faces, ionisation energies were on average 0.4 eV off in HSE06 and 0.8 in r²SCAN, and up to 1.1 and 1.7 too low (MgO), and seven faces' affinities 0.3 and 0.4 eV off on average, and up to 0.9 and 1.2; the surface energy is untested."}, "notes": ["The band edges are the crystal's own, and leave out the face's states in the gap.", "The slab is bare and stoichiometric. A learned potential (PET-OMat) chose its cut and starting positions, from which r²SCAN relaxed it, with its middle held. A reconstruction may have been missed.", "The remaining notes are on the crystal's structure and ground state.", "The gap in r²SCAN is typically 20 to 30% too narrow, by our tests."], "caution": "Some of these results are doubtful; see the notes after them.", "values": {"surface_energy_J_per_m2": 1.62, "ionisation_energy_eV": 6.6, "electron_affinity_eV": 1.68, "ionisation_energy_hse06_eV": 7.37, "electron_affinity_hse06_eV": 1.42, "gap_at_face_eV": 3.31, "filled_surface_states_above_valence_top_eV": 1.09, "empty_surface_states_below_conduction_bottom_eV": 0.51, "tensile_surface_stress_averaged_over_directions_N_per_m": -1.3, "outer_atoms_move_out_from_slab_middle_A": {"O": -0.33}}, "structure": {"cell": {"a": 5.163, "b": 8.809, "c": 8.446, "beta": 93.5}, "sites": [["Sr", "2a", 0.1991, 0, 0.0302], ["Sr", "2a", 0.2515, 0.993, 0.4898], ["Al", "2a", 0.2001, 0.3229, 0.3199], ["Al", "2a", 0.2224, 0.3247, 0.7081], ["Al", "2a", 0.2711, 0.6547, 0.2001], ["Al", "2a", 0.2882, 0.6619, 0.8099], ["O", "2a", 0.0626, 0.1983, 0.8284], ["O", "2a", 0.0977, 0.8275, 0.7941], ["O", "2a", 0.1015, 0.5092, 0.7323], ["O", "2a", 0.1182, 0.275, 0.513], ["O", "2a", 0.344, 0.5027, 0.3283], ["O", "2a", 0.3537, 0.6064, 0.0082], ["O", "2a", 0.4085, 0.1769, 0.2686], ["O", "2a", 0.4367, 0.8218, 0.264]], "relaxed_in": "r²SCAN", "starting_structure": "a measured one from the Crystallography Open Database", "slab": {"atoms": 84, "thickness_A": 15.5, "surface_cell": {"a": 8.45, "b": 8.81, "gamma": 90.0}}}, "ground_state": {"method": "r²SCAN", "program": "dft", "energy_above_hull_meV_per_atom": 0, "magnetic_order": "none"}, "notes_on_the_results": {"notes": ["Relaxing moves Sr atoms by up to 1.1 Å, so the values are of a face that has rearranged, and may no longer end as it was cut.", "The surface stress isn't converged with thickness: a thinner slab gives -0.9 N/m.", "The cut breaks 10.8 Sr–O (2.54 to 3.00 Å) and 5.4 Al–O (1.76 to 1.77 Å) bonds per nm², besides 2.7 Sr–O (3.24 Å) contacts, for the two new faces together."]}, "run_times": {"this_property": ["The learned potential PET-OMat, first guess at the structure, which DFT may not use (28 atoms): 14 s on 4 vCPUs (AMD EPYC).", "The learned potential PET-OMat, screening and relaxations of candidate slabs, 6 runs: from 2.3 min (at most 128 atoms, 1 face) to 8.6 min (at most 128 atoms, 13 faces) on 16 vCPUs, summing to 30 min.", "r²SCAN single point, 19 runs: from 11 s (56 atoms, 4 k-points, cell with vacuum) to 12 min (84 atoms, 77 k-points, cell with vacuum) on 16 vCPUs, summing to 48 min.", "r²SCAN single point, 5 runs (28 atoms): from 10 s (32 k-points) to 35 s (36 k-points) on 4 vCPUs (AMD EPYC), summing to 1.8 min.", "r²SCAN relaxation in a fixed cell, 6 runs (cell with vacuum): from 92 s (56 atoms, 8 k-points, 8 steps) to 11 min (84 atoms, 8 k-points, 14 steps) on 16 vCPUs, summing to 24 min.", "r²SCAN single point with band energies, 3 runs (84 atoms, cell with vacuum): from 3.1 min to 7.8 min (both of those: 12 k-points, bands at 29 k-points) on 16 vCPUs, summing to 17 min.", "r²SCAN single point with band energies, 2 runs (28 atoms, bands at 1 k-point): 16 s (16 k-points) and 17 s (20 k-points) on 4 vCPUs (AMD EPYC).", "HSE06 single point with band energies (28 atoms, 16 k-points, bands at 1 k-point): 74 s on 16 vCPUs (AMD EPYC).", "HSE06 single point, 3 runs (56 atoms, cell with vacuum): from 6.6 min (4 k-points) to 15 min (6 k-points) on 16 vCPUs, summing to 32 min.", "Together these used 41 vCPU-hours.", "These runs were for 7 cuts of its faces together."]}}